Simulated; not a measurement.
{"formula": "BaB2O4", "space_group": "R-3c", "property": "electric field gradients and quadrupole couplings", "method": {"name": "r²SCAN", "program": "dft", "known_error": "In our tests on 74 crystals, 83 quadrupole couplings of various elements lay typically 10% from the measured ones, and within 25% four times in five, though small ones can be far off."}, "notes": ["The gradients are for atoms at rest. Vzz is the tensor's principal value of largest size. A coupling is the size of eQVzz/h, for the isotope's tabulated quadrupole moment Q (Stone, IAEA, INDC(NDS)-0833, 2021). A site's number counts its element's sites in the structure's order.", "The remaining notes are on the crystal's structure and ground state.", "A real form can lie above another if it is made at high pressure or temperature. DFT can also misrank two forms, as r²SCAN puts rutile above anatase, and hcp Co above bcc.", "The gap in r²SCAN is typically 20 to 30% too narrow, by our tests."], "structure": {"cell": {"a": 7.247, "c": 39.425}, "sites": [["Ba", "6a", 0, 0, 0.25], ["Ba", "12c", 0, 0, 0.1506], ["B", "36f", 0.0347, 0.2115, 0.4621], ["O", "36f", 0.0098, 0.2704, 0.7974], ["O", "36f", 0.0333, 0.2051, 0.5388]], "relaxed_in": "r²SCAN", "starting_structure": "a measured one from the Crystallography Open Database"}, "values": {"sites": {"Ba1": {"Vzz_1e21_V_per_m2": -19.3, "asymmetry": 0.0, "isotope": "137Ba", "quadrupole_coupling_size_MHz": 110, "highest_NQR_line_MHz": 55.1}, "Ba2": {"Vzz_1e21_V_per_m2": 10.1, "asymmetry": 0.0, "isotope": "137Ba", "quadrupole_coupling_size_MHz": 57.7, "highest_NQR_line_MHz": 28.9}, "B": {"Vzz_1e21_V_per_m2": 2.55, "asymmetry": 0.64, "Vzz_axis": "along c", "isotope": "11B", "quadrupole_coupling_size_MHz": 2.5, "highest_NQR_line_MHz": 1.33}, "O1": {"Vzz_1e21_V_per_m2": -6.22, "asymmetry": 0.26, "isotope": "17O", "quadrupole_coupling_size_MHz": 3.85, "highest_NQR_line_MHz": 1.14}, "O2": {"Vzz_1e21_V_per_m2": 7.68, "asymmetry": 0.49, "isotope": "17O", "quadrupole_coupling_size_MHz": 4.75, "highest_NQR_line_MHz": 1.37}}}, "ground_state": {"method": "r²SCAN", "program": "dft", "energy_above_hull_meV_per_atom": 8, "magnetic_order": "none"}, "notes_on_the_results": {"notes": ["By Löwdin's projections, B's p orbital along the axis of Vzz holds 0.54 electrons, and the two across it 0.63 each on average. These counts move charge from anions to cations, so they compare only between sites with like neighbours, and to about 0.03 electron. In our tests an imbalance of under 0.2 electron followed the gradient poorly.", "The remaining notes are on the crystal's structure and ground state.", "The crystal lies 8 meV per atom above another structure of this formula, one from our own calculations in space group P2_1/c."]}, "run_times": {"this_property": ["r²SCAN single point with electric field gradients (42 atoms, 75 k-points): 9 s on 16 vCPUs (AMD EPYC).", "r²SCAN single point (42 atoms, 75 k-points): 12 s on 16 vCPUs (AMD EPYC).", "Together these used 5.6 vCPU-minutes."]}}